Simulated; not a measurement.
{"formula": "FeZr6Br14", "space_group": "Cmce", "property": "electric field gradients and quadrupole couplings", "method": {"name": "r²SCAN+rVV10", "program": "dft", "known_error": "In our tests on 74 crystals, 83 quadrupole couplings of various elements lay typically 10% from the measured ones, and within 25% four times in five, though small ones can be far off."}, "notes": ["The gradients are for atoms at rest. Vzz is the tensor's principal value of largest size. A coupling is the size of eQVzz/h, for the isotope's tabulated quadrupole moment Q (Stone, IAEA, INDC(NDS)-0833, 2021). A site's number counts its element's sites in the structure's order.", "The remaining notes are on the crystal's structure and ground state.", "The gap of a halide in r²SCAN+rVV10 is typically 25 to 35% too narrow, by our tests."], "caution": "Some of these results are doubtful; see the notes after them.", "values": {"sites": {"Fe": {"Vzz_1e21_V_per_m2": -0.44, "asymmetry": 0.56}, "Zr1": {"Vzz_1e21_V_per_m2": -0.92, "asymmetry": 0.94, "isotope": "91Zr", "quadrupole_coupling_size_MHz": 3.92, "highest_NQR_line_MHz": 1.05}, "Zr2": {"Vzz_1e21_V_per_m2": -9.48, "asymmetry": 0.33, "isotope": "91Zr", "quadrupole_coupling_size_MHz": 40.4, "highest_NQR_line_MHz": 11.9}, "Br1": {"Vzz_1e21_V_per_m2": -11.5, "asymmetry": 0.28, "Vzz_axis": "at 90° to its shortest bond (to Zr)", "isotope": "79Br", "quadrupole_coupling_size_MHz": 86.2, "highest_NQR_line_MHz": 43.7}, "Br2": {"Vzz_1e21_V_per_m2": 19.3, "asymmetry": 0.43, "Vzz_axis": "at 24° to its shortest bond (to Zr)", "isotope": "79Br", "quadrupole_coupling_size_MHz": 144, "highest_NQR_line_MHz": 74.3}, "Br3": {"Vzz_1e21_V_per_m2": -14.8, "asymmetry": 0.98, "isotope": "79Br", "quadrupole_coupling_size_MHz": 110, "highest_NQR_line_MHz": 63.4}, "Br4": {"Vzz_1e21_V_per_m2": -11.9, "asymmetry": 0.12, "Vzz_axis": "at 89° to its shortest bond (to Zr)", "isotope": "79Br", "quadrupole_coupling_size_MHz": 88.9, "highest_NQR_line_MHz": 44.6}, "Br5": {"Vzz_1e21_V_per_m2": -11.8, "asymmetry": 0.12, "Vzz_axis": "at 89° to its shortest bond (to Zr)", "isotope": "79Br", "quadrupole_coupling_size_MHz": 88.1, "highest_NQR_line_MHz": 44.2}}}, "structure": {"cell": {"a": 14.995, "b": 13.415, "c": 12.249}, "sites": [["Fe", "4a", 0, 0, 0], ["Zr", "8f", 0, 0.1497, 0.1089], ["Zr", "16g", 0.1175, 0.0707, 0.883], ["Br", "8d", 0.2543, 0, 0], ["Br", "8e", 0.25, 0.3434, 0.25], ["Br", "8f", 0, 0.1556, 0.7353], ["Br", "16g", 0.125, 0.0889, 0.2507], ["Br", "16g", 0.1249, 0.2456, 0.9916]], "relaxed_in": "r²SCAN+rVV10", "starting_structure": "a calculated one from the Materials Cloud three-dimensional crystals database, as copied in the data set Massive Atomic Diversity"}, "ground_state": {"method": "r²SCAN+rVV10", "program": "dft", "energy_above_hull_meV_per_atom": 0, "magnetic_order": "none"}, "notes_on_the_results": {"notes": ["By Löwdin's projections, Br2's p orbital along the axis of Vzz holds 1.72 electrons, and the two across it 1.89 each on average; Br3's p orbital along the axis of Vzz holds 1.88 electrons, and the two across it 1.75 each on average; Br4's p orbital along the axis of Vzz holds 1.85 electrons, and the two across it 1.74 each on average. These counts move charge from anions to cations, so they compare only between sites with like neighbours, and to about 0.03 electron. In our tests an imbalance of under 0.2 electron followed the gradient poorly.", "Where the asymmetry is near 1, Vzz's sign and axis say little."]}, "run_times": {"this_property": ["r²SCAN+rVV10 single point with electric field gradients (42 atoms, 32 k-points): 41 s on 16 vCPUs (AMD EPYC).", "r²SCAN+rVV10 single point (42 atoms, 32 k-points): 35 s on 16 vCPUs (AMD EPYC).", "Together these used 20 vCPU-minutes."]}}